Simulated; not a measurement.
{"formula": "SnB2O3F2", "space_group": "P31m", "property": "point defect", "of": {"defect": "Be on B's site"}, "method": {"name": "DD-RSH-CAM supercell at one k-point, with the atoms held where r²SCAN+rVV10 left them after a search in PBEsol, and corrected for its size", "program": "VASP 6.6.1, with our DFT code for the band gap and the permittivities, and pydefect 0.10.1 for the correction", "known_error": "Four deep acceptors' levels were 0.4 to 1.2 eV deeper than measured."}, "notes": ["Charges from +3 to −1 were calculated, in a supercell of 96 atoms whose images lie 10.1 Å apart. There, at one mean-value k-point, away from Γ, VASP relaxed 15 defect structures with PBEsol, and then, with r²SCAN+rVV10, the best at each charge that the defect held. A relaxation stops, often at its first step in the second functional, once it is predicted to gain under 4 meV more in the first or 8 meV in the second, and that gain is counted. One that runs out of steps may have up to 50 meV left. The size correction (after Kumagai and Oba) uses a static permittivity of 8.9 to 12.7 by axis.", "The remaining notes are on the crystal's structure and ground state.", "The gap in r²SCAN+rVV10 is typically 20 to 30% too narrow, by our tests."], "caution": "Some of these results are doubtful; see the notes after them.", "values": {"stable_charges": null, "transition_levels": null}, "structure": {"cell": {"a": 4.497, "c": 4.67}, "sites": [["Sn", "1a", 0, 0, 0], ["B", "2b", "1/3", "2/3", 0.4104], ["O", "3c", 0.3924, 0, 0.3059], ["F", "2b", "1/3", "2/3", 0.7148]], "relaxed_in": "r²SCAN+rVV10", "starting_structure": "a calculated one from the Open Quantum Materials Database"}, "ground_state": {"method": "r²SCAN+rVV10", "program": "our DFT code", "energy_above_hull_meV_per_atom": 0, "magnetic_order": "none"}, "notes_on_the_results": {"notes": ["VASP then ran DD-RSH-CAM on three of the defect's structures and on the perfect cell, with the atoms held. Those are the states that were stable in r²SCAN or might become so, and the hybrid hasn't tested any other charge. The valence-band top is the perfect cell's highest level, moved by r²SCAN's step from its k-point to the true top, and the gap of 7.2 eV is DD-RSH-CAM's by our DFT code. These values leave out spin–orbit coupling, which narrows the ground state's gap by 0.05 eV. DD-RSH-CAM's share of exact exchange falls from 100% at short range to 30% at long range, which is the inverse of the crystal's electronic permittivity, and is half way between at 0.3 Å.", "Its levels in DD-RSH-CAM aren't settled, since not every run finished soundly.", "Counting from the valence-band top, the study from r²SCAN+rVV10's energies, in HSE06's gap of 5.8 eV, has (0/−1) at 1.40 eV. That puts (0/−1) 4.41 eV below HSE06's conduction-band bottom. That study's energy at a charge of 0 isn't plain r²SCAN's, whose self-interaction tends to spread a carrier. The trapped hole's energy is taken from its orbital, as calculated in the same structure without that carrier.", "These further numbers aren't settled. By DD-RSH-CAM's own states, at 0 and −1, (0/−1) lies 1.51 eV above the valence-band top."]}, "run_times": {"this_property": ["Our DFT code, r²SCAN DFPT permittivity and Born charges with their ground state (8 atoms, 5×5×5 k-mesh, further k-points of its own for the field's response): 7 s on 4 vCPUs (AMD EPYC).", "Our DFT code, RPA@r²SCAN dielectric matrix at one q-point with its ground state (8 atoms, 2×2×2 k-mesh, 734 empty bands, 150 eV screening cutoff): 12 s on 4 vCPUs (Intel Xeon).", "Our DFT code, DD-RSH-CAM single point (8 atoms, 81 k-points): 17 s on 16 vCPUs (Intel Xeon).", "Our DFT code, DD-RSH-CAM's screened stand-in single point with band energies (8 atoms, 81 k-points, bands at 3 k-points): 27 s on 16 vCPUs (Intel Xeon).", "Our DFT code, r²SCAN single point (8 atoms, 5×5×5 k-mesh): 3 s on 4 vCPUs (Intel Xeon 6975P-C).", "Our DFT code, r²SCAN single point (8 atoms, 648 k-points): 11 s on 4 vCPUs (Intel Xeon).", "Our DFT code, r²SCAN single point with band energies, 3 runs (8 atoms): from 6 s (5×5×5 k-mesh, bands at 24 k-points) to 11 s (5×5×5 k-mesh, bands at 108 k-points) on 4 vCPUs (Intel Xeon), summing to 24 s.", "Our DFT code, HSE06 single point with band energies (8 atoms, 81 k-points, bands at 3 k-points): 16 s on 16 vCPUs (Intel Xeon).", "Our DFT code, r²SCAN DFPT Γ-point phonons, permittivity and Born charges with their ground state (8 atoms, 5×5×5 k-mesh, further k-points of its own for the field's response): 33 s on 4 vCPUs (Intel Xeon).", "pydefect, finite-size charge corrections, 24 runs: 2 to 3 s each on 4 vCPUs (AMD EPYC), summing to 58 s.", "Its runs, timed or not, include those on the perfect crystal, and the semilocal search for the defect's structures."]}}